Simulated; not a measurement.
{"formula": "SbBr3", "space_group": "Pnma", "property": "band gap", "method": {"name": "HSE06, without phonons or spin–orbit coupling, but for the values that name the coupling", "program": "dft", "known_error": ""}, "notes": ["The change that spin–orbit coupling makes to the gap is from HSE06 made self-consistent with it.", "Coordinates of k are in the reciprocal axes of the conventional cell.", "The remaining notes are on the crystal's structure and ground state.", "A real form can lie above another if it is made at high pressure or temperature. DFT can also misrank two forms, as r²SCAN puts rutile above anatase, and hcp Co above bcc."], "values": {"band_gap_eV": 3.79, "gap_type": "indirect", "valence_top_at": "zone-boundary point k = (0, 0.5, 0)", "conduction_bottom_at": "Γ", "least_direct_gap_eV": 3.91, "least_direct_gap_at": "Γ", "band_gap_with_spin_orbit_eV": 3.67, "least_direct_gap_with_spin_orbit_eV": 3.78}, "structure": {"cell": {"a": 8.123, "b": 9.77, "c": 6.698}, "sites": [["Sb", "4c", 0.0147, 0.25, 0.023], ["Br", "4c", 0.4328, 0.25, 0.8423], ["Br", "8d", 0.185, 0.5645, 0.8588]], "relaxed_in": "r²SCAN+rVV10", "starting_structure": "a measured one from the Crystallography Open Database"}, "ground_state": {"method": "r²SCAN+rVV10", "program": "dft", "energy_above_hull_meV_per_atom": 6, "band_gap_eV": 3.26, "band_gap_with_spin_orbit_eV": 3.14, "magnetic_order": "none"}, "notes_on_the_results": {"notes": ["The remaining notes are on the crystal's structure and ground state.", "The crystal lies 6 meV per atom above another structure of this formula, one from our own calculations in space group P2_1/c."]}, "run_times": {"this_property": ["HSE06 single point with band energies, 2 runs (16 atoms): 9 s (8 k-points, bands at 2 k-points) and 15 s (12 k-points, bands at 8 k-points) on 16 vCPUs.", "HSE06+SOC single point with band energies (16 atoms, 8 k-points, bands at 2 k-points): 39 s on 32 vCPUs (AMD EPYC).", "Together these used 27 vCPU-minutes."]}}